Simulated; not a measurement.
{"formula": "Ba2Rh2Ga", "space_group": "R-3m", "property": "magnetic ground state among collinear orders", "method": {"name": "r²SCAN+rVV10", "program": "dft", "known_error": "On metals with no moment on V to Ni or in an f shell in our tests, it told rightly whether a magnet has a net moment or is an antiferromagnet in 4 of 7, gave moments to 7 of 18 that have no magnetic order, and made weak magnets' moments several times too large. Its competing phases and elements may have used any of our builds. Put on one zero, their energies agreed within 0.13 meV per atom in nine of ten, but about one magnetic run in fifty ended in another state."}, "notes": ["The moments are spins alone, and a site's is that within a sphere whose radius is about 0.4 of its atom's shortest bond.", "The polarisation is averaged over about 0.1 eV."], "caution": "Some of these results are doubtful; see the notes after them.", "structure": {"cell": {"a": 4.359, "c": 28.316}, "sites": [["Ba", "6c", 0, 0, 0.4223], ["Rh", "6c", 0, 0, 0.3143], ["Ga", "3a", 0, 0, 0]], "relaxed_in": "r²SCAN+rVV10", "starting_structure": "a calculated one from the Alexandria database"}, "values": {"magnetic_order": "ferromagnetic", "kind_of_order_is_decided_in_this_method": false, "net_moment_μB_per_formula_unit": 0.7, "magnetisation_T": 0.053, "site_moments_μB": {"Ba": 0.04, "Rh": 0.03}, "spin_polarisation_at_fermi_level_percent": 42, "list_of_orders": [{"order": "parallel spins", "energy_meV_per_magnetic_atom": 0}, {"order": "no moments", "energy_meV_per_magnetic_atom": 22}]}, "ground_state": {"method": "r²SCAN+rVV10", "program": "dft", "energy_above_hull_meV_per_atom": 16}, "notes_on_the_results": {"notes": ["By their coarse meshes of k-points, the list's energies can be several meV off.", "In a separate calculation of its elastic constants at 0 K, a strain lowered the structure's energy, so it came out mechanically unstable. These values are for it undistorted.", "The magnetic order is undecided, since a rougher run with opposed spins, which are slight within the atomic spheres, ended near or below parallel spins and wasn't followed up. The values are for the lowest of the other states. DFT often gives a metal weak moments that the real one lacks, so this one's may not be real.", "No state is clearly lower than this one, of those found from six collinear starts. The list's distances and energies, per Rh, are from rougher runs with fewer k-points, on the structure relaxed from parallel spins. With the two compared states relaxed and with the full k-points, the best other state lies 15.6 meV per Rh higher. Most of the moment lies outside the spheres of the atoms that count as magnetic, so these energies aren't couplings between those atoms' spins. One rougher run, whose opposed spins are slight within the atomic spheres, ended 0.5 meV per Rh below parallel spins, and isn't counted among the other states. So parallel spins may lead by less or not at all."]}}